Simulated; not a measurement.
{"formula": "BaHgF6", "space_group": "R-3m", "property": "effective masses", "method": {"name": "r²SCAN without spin–orbit coupling or phonons, as the bare bands' conductivity masses, averaged over each edge's carriers at 300 K", "program": "The DFT code and BoltzTraP2 26.3.1"}, "notes": ["A carrier's mass is the harmonic mean over directions.", "The distance to the next band is the least at one k-point, among the states within 0.1 eV of the edge.", "Spin–orbit coupling on its heavy atoms can change the masses markedly.", "The moments are held in their order, which a real crystal may have lost at 300 K. Another order, even of nearly the same energy, can halve or double a heavy mass.", "The magnetic cell is 4 times as large as the crystal's primitive cell. That folds the bands, so the next band can be the same one, brought from another wavevector.", "The remaining notes are on the crystal's structure and ground state.", "The gap of a halide in r²SCAN is typically 25 to 35% too narrow, by our tests.", "r²SCAN can choose the wrong magnetic order, or give one to a crystal that really has none."], "caution": "Some of these results are doubtful; see the notes after them.", "values": {"electron_mass_mₑ": 12, "electron_masses_by_direction_mₑ": {"in the ab plane": 10, "along c": 16}, "electron_density_of_states_mass_mₑ": 14, "effective_density_of_conduction_states_at_300_K_per_cm3": 1.4e+21, "distance_to_the_next_conduction_band_of_its_spin_eV": 0.0, "hole_mass_mₑ": 4.7, "hole_masses_by_direction_mₑ": {"in the ab plane": 6.8, "along c": 2.9}, "hole_density_of_states_mass_mₑ": 18, "effective_density_of_valence_states_at_300_K_per_cm3": 2e+21, "distance_to_the_next_valence_band_of_its_spin_eV": 0.0}, "structure": {"cell": {"a": 7.605, "c": 7.449}, "sites": [["Ba", "3a", 0, 0, 0], ["Hg", "3b", 0, 0, 0.5], ["F", "18h", 0.1196, 0.8804, 0.6817]], "relaxed_in": "r²SCAN", "starting_structure": "a calculated one from the Alexandria database"}, "ground_state": {"method": "r²SCAN", "program": "dft", "energy_above_hull_meV_per_atom": 0, "magnetic_order": "antiferromagnetic"}, "notes_on_the_results": {"notes": ["Two bands of one spin meet at the valence top, to within 5 meV.", "The gap of these bands, 1.16 eV, is well under HSE06's, 2.46, so their edges may be other states than the real ones, or have other shapes."], "on_the_method": {"known_error": "We have no test on magnets or on bands as narrow as its electrons' and holes', whose masses depend strongly on the functional, and whose real carriers often hop as small polarons."}}, "run_times": {"this_property": ["r²SCAN single point with band energies, 7 runs (32 atoms, 108 k-points, spin-polarised): from 29 s (bands at 20 k-points) to 2.4 min (bands at 160 k-points) on 16 vCPUs, summing to 12 min.", "BoltzTraP2, band interpolation and Boltzmann transport (32 atoms, 16 bands, 350 irreducible k-points): 5 s on 4 vCPUs (AMD EPYC).", "Together these used 3.2 vCPU-hours."]}}